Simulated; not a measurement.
{"formula": "Y4C2SeS", "space_group": "P-6m2", "property": "elastic stiffness", "method": {"name": "r²SCAN, from the stresses under strains of about 1% with the atoms relaxed, at 0 K", "program": "dft", "known_error": "In our tests of r²SCAN on semiconductors and insulators without moments, the bulk modulus was typically 6% from the measured one (167 crystals), and the shear modulus 4%, mostly too high (57). The strained cells have tetrahedra with Blöchl's correction."}, "notes": ["The constants are the independent ones, in Voigt's notation, with x along a and y in the plane of a and b.", "The first three moduli are a polycrystal's, as Hill's means of Reuss's and Voigt's bounds, and they give the sound speeds and the Debye temperature. The hydrostatic bulk modulus is a single crystal's, in the limit of zero pressure. The minimum conductivity is Cahill's estimate of what vibrations alone would carry in the same solid fully disordered, at high temperature, and isn't the crystal's.", "An elastically stable crystal can still have unstable vibrations."], "caution": "The crystal's structure or ground state is in some doubt; see the notes after the results.", "structure": {"cell": {"a": 3.738, "c": 13.078}, "sites": [["Y", "2g", 0, 0, 0.3564], ["Y", "2h", "1/3", "2/3", 0.1523], ["C", "2i", "2/3", "1/3", 0.2542], ["Se", "1a", 0, 0, 0], ["S", "1d", "1/3", "2/3", 0.5]], "relaxed_in": "r²SCAN", "starting_structure": "a calculated one from the Open Quantum Materials Database"}, "values": {"bulk_modulus_GPa": 107, "shear_modulus_GPa": 75.0, "young_modulus_GPa": 182, "poisson_ratio": 0.22, "elastically_stable": true, "elastic_constants_GPa": {"C11": 206, "C12": 60.0, "C13": 51.1, "C33": 227, "C44": 72.1}, "density_g_per_cm3": 5.15, "hydrostatic_bulk_modulus_GPa": 107, "bulk_modulus_bounds_GPa": [107, 107], "shear_modulus_bounds_GPa": [74.8, 75.2], "universal_anisotropy_index": 0.03, "bulk_over_shear_modulus": 1.43, "young_moduli_along_x_y_z_GPa": [182, 182, 207], "linear_compressibilities_along_x_y_z_per_TPa": [3.19, 3.19, 2.97], "longitudinal_sound_speed_km_per_s": 6.34, "transverse_sound_speed_km_per_s": 3.82, "mean_sound_speed_km_per_s": 4.22, "debye_temperature_K": 465, "minimum_lattice_thermal_conductivity_W_per_m_K": 1.1}, "ground_state": {"method": "r²SCAN", "program": "dft", "energy_above_hull_meV_per_atom": 22, "magnetic_order": "none"}, "notes_on_the_results": {"notes": ["The remaining notes are on the crystal's structure and ground state.", "In r²SCAN, a gap as narrow as this crystal's is often half the real one, or less."]}, "run_times": {"this_property": ["r²SCAN relaxation in a fixed cell for the elastic constants, 4 runs (8 atoms, 1,944 k-points): from 13 s (3 steps) to 39 s (4 steps) on 16 vCPUs (AMD EPYC), summing to 1.8 min."]}}